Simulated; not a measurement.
{"material": "amorphous Ag₁₅Se₆₀Te₂₅", "nominal_atomic_percent": {"Ag": 15.0, "Se": 60.0, "Te": 25.0}, "how_its_cells_were_made": "The learned potential PET-MAD-S 1.6 cooled 6 melts of about 100 atoms (starting temperature 700 to 900 K) at 5.8 to 6.9 K/ps, under 1 GPa and with its pressure corrected to DFT's, to 45% of their starting temperature, and then to 300 K in a few ps. VASP, in r²SCAN+rVV10 without spin, then relaxed each glass's atoms and volume at 0 K. The melts were cooled under a load, which was chosen to bring six trial glasses near their measured densities. So fast a quench leaves more disorder than a real glass has, and the composition may really crystallise or unmix.", "cell": "Number 2 of 6. One cell's values scatter about the glass's.", "atoms_in_the_cell": {"Ag": 16, "Se": 62, "Te": 26}, "structure": {"method": "A learned potential's quench, last relaxed in r²SCAN+rVV10 by our DFT code.", "cubic_cell_side_angstrom": 14.378, "positions_angstrom": {"Ag": [[2.87, 13.24, 12.55], [13.41, 13.67, 6.41], [14.21, 0.31, 3.85], [5.96, 2.83, 9.11], [12.07, 2.9, 9.48], [11.4, 0.04, 14.22], [5.99, 1.33, 12.21], [6.79, 6.49, 1.56], [6.58, 7.64, 5.42], [13.78, 3.98, 13.78], [3.55, 3.95, 6.91], [3.56, 8.71, 11.39], [9.15, 4.07, 7.03], [1.45, 10.93, 11.36], [3.02, 7.93, 7.15], [7.09, 8.02, 8.46]], "Se": [[1.58, 13.2, 5.97], [6.79, 2.63, 0.06], [7.61, 8.29, 12.65], [13.43, 9.33, 5.98], [5.08, 9.54, 7.6], [0.62, 12.11, 13.58], [5.34, 6.39, 10.49], [7.56, 9.58, 10.65], [5.46, 1.95, 3.87], [2.14, 7.36, 9.59], [12.02, 1.67, 3.42], [8.58, 1.77, 9.27], [5.07, 11.94, 12.76], [0.68, 7.42, 12.81], [12.39, 7.25, 10.04], [3.63, 7.78, 4.47], [0.52, 9.09, 9.56], [7.81, 13.2, 0.31], [7.85, 4.79, 3.33], [1.71, 2.42, 4.03], [13.58, 4.45, 11.29], [8.71, 5.97, 9.06], [8.99, 0.81, 0.69], [4.97, 3.49, 13.04], [5.4, 6.13, 7.14], [10.18, 9.7, 1.2], [7.56, 9.46, 3.9], [14.02, 14.3, 13.66], [10.95, 8.52, 8.75], [14.0, 4.09, 1.96], [1.53, 0.96, 11.56], [0.93, 4.39, 7.19], [2.76, 5.99, 0.25], [14.28, 2.96, 5.6], [10.11, 1.66, 11.09], [11.8, 3.84, 6.96], [11.43, 12.55, 1.71], [11.11, 12.83, 5.6], [11.99, 10.52, 12.18], [8.7, 1.63, 5.66], [9.98, 7.29, 1.2], [1.96, 9.3, 13.49], [2.72, 12.24, 9.39], [10.67, 13.82, 11.55], [5.11, 0.5, 9.93], [5.83, 13.49, 7.03], [9.87, 10.36, 13.41], [2.68, 1.86, 0.37], [0.64, 1.04, 1.14], [2.0, 11.69, 4.17], [7.17, 4.84, 10.5], [6.84, 12.95, 3.34], [5.19, 0.03, 2.55], [11.59, 2.68, 13.85], [5.47, 7.22, 12.72], [4.4, 10.43, 1.88], [12.98, 11.56, 8.73], [8.69, 10.72, 7.26], [13.64, 1.02, 8.51], [3.09, 5.49, 4.03], [8.83, 6.08, 5.01], [3.33, 3.85, 9.7]], "Te": [[5.85, 11.61, 5.37], [13.98, 6.62, 2.26], [6.39, 3.83, 6.61], [11.08, 5.13, 10.94], [2.05, 3.91, 13.2], [8.34, 4.68, 14.08], [10.06, 0.36, 7.3], [14.21, 12.09, 2.78], [5.03, 10.66, 10.02], [2.76, 1.43, 9.39], [10.37, 14.16, 3.44], [3.57, 1.44, 5.55], [13.91, 13.54, 10.2], [12.04, 6.34, 6.5], [10.26, 3.64, 1.45], [4.39, 4.92, 1.91], [12.43, 10.13, 3.82], [6.68, 9.26, 1.54], [10.6, 10.83, 10.06], [1.32, 10.95, 7.71], [0.44, 6.85, 6.11], [2.54, 8.74, 2.12], [8.03, 12.75, 8.41], [12.88, 7.39, 14.21], [11.14, 6.67, 3.65], [7.19, 13.29, 12.2]]}}, "density": {"method": "The volume that VASP's r²SCAN+rVV10 gave after the learned potential's quench.", "known_error": "It was about 4% under the measured density in 32 chalcogenide glasses and films.", "g_per_cm3": 5.55}, "thermal_conductivity": {"method": "Calculated by the harmonic theory of Allen and Feldman, in r²SCAN+rVV10 without spin, by our plane-wave PAW DFT code. That relaxed the cell's atoms again at its volume, to 0.003 eV/Å, and found its force constants by perturbation theory, at 420 eV and Γ. They were interpolated to 4×4×4 wavevectors. The long-ranged forces of the Born charges are left out in this cell, where the filled and empty levels at that k-point, which may be a defect's, lie within 0.5 eV, and the levels there are smeared by 0.05 eV. A mode's diffusivity sums its couplings to the others by the heat flux, and we gave that sum's delta function a Gaussian's standard deviation of 0.3 meV, which is four spacings of the lower half of the modes. The modes have Bose–Einstein statistics, and the structure is frozen at every temperature. Anharmonicity, the long free paths of sound waves, any electrons' heat and a film's interfaces are left out.", "known_error": "It usually reads low, and it failed its check on changes. For about 35 chalcogenide glasses and films at room temperature, it gave a median of about 0.75 of the measured value, and 0.6 to 1.15 for eight in ten. Most bulk selenides read about 0.7, as did Ge₂Sb₂Te₅, the best-measured film, while one laboratory's films and two Te-rich glasses mostly read high. It followed the changes among bulk Ge–Ga–Se glasses, but among like tellurides it did worse than assuming none. Other temperatures are unchecked, and many such glasses soften or crystallise below 600 K.", "at_300_k_w_per_m_k": 0.172, "along_x_y_and_z_at_300_k_w_per_m_k": [0.187, 0.157, 0.171], "by_temperature_w_per_m_k": {"100 K": 0.16, "150 K": 0.167, "200 K": 0.17, "250 K": 0.171, "300 K": 0.172, "400 K": 0.172, "500 K": 0.173, "600 K": 0.173}}, "run_times": ["r²SCAN+rVV10 relaxation, perturbation theory and Allen–Feldman sums in our DFT code (104 atoms): 3,886 s on 16 vCPUs (AMD EPYC)."]}